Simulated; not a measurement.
{"formula": "CsIBr4", "space_group": "C2/c", "property": "refractive index and optical absorption", "method": {"name": "r²SCAN+rVV10 by independent particles, moved to HSE06's gap, without excitons, local fields, phonons or spin–orbit coupling", "program": "dft", "known_error": "In our tests on 54 crystals with direct gaps over 1.2 eV, it missed the refractive index measured below the gap by 3% on average, while Abbe numbers were about a quarter too high, and absorption near the edge was often only half the measured."}, "notes": ["Local fields, which are strong in a molecule or a molecular ion, would lower the index most along its bonds, and can halve the birefringence. If p, d or f levels of I form a band edge, spin–orbit coupling mixes them, which can brighten a weak or forbidden transition, though not one that parity forbids, and can shrink the spread between polarisations.", "The onsets share the error of HSE06's gap. In our tests on 150 semiconductors to which it gave 1 to 4 eV, HSE06 missed the measured gap by 0.3 eV on average, and was up to about 1 eV too narrow in ionic ones.", "Coordinates of k are in the reciprocal axes of the conventional cell.", "The remaining notes are on the crystal's structure and ground state.", "The gap of a halide in r²SCAN+rVV10 is typically 25 to 35% too narrow, by our tests."], "caution": "Some of these results are doubtful; see the notes after them.", "values": {"refractive_index_at_long_wavelengths": 2.25, "electronic_permittivity": 5.05, "refractive_index_at_589_nm": 2.48, "refractive_index_at_589_nm_by_polarisation": {"at 13° from c": 2.22, "along b": 2.39, "at 19° from a": 2.78}, "birefringence_at_long_wavelengths": 0.427, "birefringence_at_589_nm": 0.564, "abbe_number": 6.2, "onset_of_direct_absorption_at_1_per_μm_eV": 3.0, "onset_above_band_gap_eV": 0.12, "onset_of_direct_absorption_at_10_per_μm_eV": 3.34, "direct_absorption_at_589_nm_per_μm": 0, "efficiency_of_an_ideal_solar_cell_0.5_μm_thick_by_direct_absorption_percent": 4.6}, "structure": {"cell": {"a": 13.093, "b": 6.19, "c": 11.167, "beta": 96.54}, "sites": [["Cs", "4e", 0, 0.2526, 0.25], ["I", "4c", 0.25, 0.25, 0], ["Br", "8f", 0.048, 0.2451, 0.9227], ["Br", "8f", 0.2234, 0.0827, 0.6505]], "relaxed_in": "r²SCAN+rVV10", "starting_structure": "a calculated one from the Alexandria database"}, "ground_state": {"method": "r²SCAN+rVV10", "program": "dft", "energy_above_hull_meV_per_atom": 0, "magnetic_order": "none"}, "notes_on_the_results": {"notes": ["Every transition is moved up by 0.74 eV, which makes the least direct gap 2.91 eV, as in HSE06. The band gap in HSE06 is 2.88 eV, and without phonons nothing is absorbed between the two.", "The transition across r²SCAN+rVV10's least direct gap, at a point near k = (0.47, 0.33, 0.09), is weak: its Kane energy 2|p|²/m is 0.04 eV, as a mean over polarisations. The first transition at that point whose mean Kane energy is 1 eV or more lies 0.60 eV higher.", "Some polarisation reaches 1 per μm at 2.93 eV, and at 3.11 eV all of them do, a spread of 0.18 eV. The first polarisation lies along b and the last at 33° from c, 90° apart. In between, the strongest absorption falls back to 1.8 per μm, at 3.04 eV.", "Up to 10 eV, the mean ε₂, smoothed by 0.1 eV, has a peak of 14 at 3.7 eV.", "Sunlight (AM1.5G) offers 2.6 mA/cm² above the band gap of 2.88 eV, of which a film 500 nm thick on a mirror, with no reflection at its front, absorbs 1.9. With only the radiative loss of a perfect absorber with that gap, a film's efficiency would be 4.6%.", "Spin–orbit coupling, which is left out, narrows the least direct gap by 0.15 eV, and may move the onsets by as much."]}, "run_times": {"this_property": ["HSE06 single point with band energies (12 atoms, 24 k-points, bands at 5 k-points): 27 s on 16 vCPUs (AMD EPYC).", "r²SCAN+rVV10 single point with independent-particle optics (12 atoms, 50 k-points, 130 bands, k·p interpolation between the k-points): 2.6 min on 4 vCPUs (Intel Xeon).", "r²SCAN+rVV10 single point with independent-particle optics (12 atoms, 50 k-points, 1 k-point for the optics, 26 empty bands): 50 s on 4 vCPUs (Intel Xeon).", "Together these used 21 vCPU-minutes."]}}